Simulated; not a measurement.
{"property": "adsorption energy", "adsorbate": "Ru(EtCp)2", "adsorbate_name": "bis(ethylcyclopentadienyl)ruthenium", "adsorbate_formula": "C14H18Ru", "surface": "TiN(111), with a full layer of NH in the places of the next N", "series": ["Adsorption of compounds of Ru on TiN(111), with a full layer of NH in the places of the next N, changing the ligands", "Adsorption of Ru(EtCp)2 on NHx-ended nitrides, changing the nitride", "Adsorption of Ru(EtCp)2 on TiN(111), changing how the surface is ended"], "definition": "The energy of the slab with one adsorbate, less those of the relaxed clean slab and the free adsorbate, so that a negative one means binding. It has no zero-point, thermal or spin–orbit term.", "method": "Plane-wave PAW DFT, with a dipole correction and Gaussian smearing of 0.2 eV, extrapolated to none. r²SCAN+rVV10 relaxed the slabs at a cutoff of 570 eV with a shifted 2×2 mesh, and their energies are single points with a shifted 3×3 mesh. rev-vdW-DF2 and vdW-DF2 each relaxed the lowest structure and its references again, with no search of its own (so a looser form may be lower in it) and with the slab scaled to its own lattice, at 510 eV (570 for vdW-DF2). The free adsorbate is in a box, at Γ with 0.01 eV of smearing, relaxed from a conformer that the learned potential OrbMol chose. The DFT code's cutoffs are the middle of a smooth edge, and its single points have its search for lower electronic states. The slab's runs have no spin, and that with the adsorbate was tested for a magnetic state.", "slab": "The slab was cut from the bulk crystal, with 7 atomic layers, of which 4 are Ti. The lowest 3 are held at the bulk's places. A held layer of O covers its back. Its pattern was then repeated in a wider cell. Its cell has 76 Ti, 76 N, 19 H and 19 O, and one adsorbate on one side, which is 0.68 per nm².", "search": "The learned potential PET-MAD with D3 and another learned potential proposed poses from 240 starts and 48 further moves. DFT took a few steps in 14 trials, and went on to relax 4. The search was for the whole molecule, and didn't look for its reactions, whose products may lie much lower. A further search with PET-MAD, from 80 more starts, let the molecule's ligands slip on its metal, and DFT's trials include its best whole poses. Starts were put in contact, so a barrier may lie between the gas and a structure here.", "known_errors": "This sort of face wasn't checked against measurements. On others r²SCAN+rVV10 mostly bound small adsorbates too strongly, with mean errors of 23% for atoms, radicals and CO on bare metals, 31% for other molecules there and 41% on bare conducting compounds. Against the RPA on its own structures, on Cu, Ru, Mo and TiN, r²SCAN+rVV10 bound molecules more strongly by 0.42 eV on average (44%, in 38 cases), and atoms and radicals by 0.45 eV (12%, in 17). rev-vdW-DF2 did so by 21% and 13%. In 70 random cases, two searches that were at least as thorough as this one differed by over 0.05 eV in five (by up to 1.2 eV, or about 50%), and in a sixth only one of them found a minimum with the molecule whole. So a lower structure is missed in a few per cent or more. In 25 cases, 1.3 to 2 times the area moved the energy by 0.02 eV on average (1%), and 0.19 at most. On ten metallic faces two more held layers moved CO's and O's energies by 0.06 eV on average (2%), and by 0.13 at most.", "notes": ["The full, ordered layer is an idealised ending."], "adsorption_energy_eV": {"r²SCAN+rVV10": -0.93, "rev-vdW-DF2": -0.8, "vdW-DF2": -0.83}, "agreement": "The 3 functionals agree on the sign. They span 0.13 eV, or 14% of r²SCAN+rVV10's value.", "log10_of_the_desorption_rate_per_s": {"about": "Only an estimate, which takes the binding energy for the barrier. Its prefactor of 1e16 per second is assumed, and could be off by two or three powers of ten. Each 0.1 eV of error in the energy is about another, and r²SCAN+rVV10 mostly binds too strongly, so the true rate is probably higher, and may lie outside the range. A reaction may come first.", "150 °C": {"r²SCAN+rVV10": 5, "range_over_the_functionals": [5, 6]}, "300 °C": {"r²SCAN+rVV10": 8, "range_over_the_functionals": [8, 9]}}, "in_r²SCAN+rVV10": {"geometry": {"about": "A bond here is a distance within 0.4 Å of the sum of two covalent radii, or 0.3 Å with H.", "binding": "No atom of it is within bonding distance of the surface, and it has no ordinary hydrogen bond.", "pair_that_comes_nearest_to_a_bond_ang": {"adsorbate H to surface Ti": 3.09}, "height_of_its_lowest_C_over_the_outermost_N_ang": 3.04, "largest_move_in_the_slab_but_for_H_ang": {"Ti": 0.02}, "shortest_distance_to_its_periodic_images_ang": 4.88}, "parts_of_the_energy_eV": {"straining_the_slab": 0.02, "straining_the_adsorbate": 0.01, "between_its_periodic_images_without_the_slab": -0.01, "joining_the_two_in_those_shapes": -0.95}, "rVV10's_term_within_the_whole_eV": -0.69, "bader_charges_e": {"net_on_the_adsorbate's_atoms": -0.02}, "dipole_of_the_free_adsorbate_debye": 0.55, "work_function_clean_and_covered_eV": [2.49, 2.54], "d_band_centre_of_the_clean_site_from_the_fermi_level_eV": {"Ti": 1.08}, "other_relaxed_structures": [{"binding": "No atom of it is within bonding distance of the surface, and it has no ordinary hydrogen bond.", "energy_from_the_same_zero_eV": -0.9}, {"binding": "No atom of it is within bonding distance of the surface, and it has no ordinary hydrogen bond.", "energy_from_the_same_zero_eV": -0.87}], "structure": {"about": "In Å, from the slab's nearest atom, with z along the outward normal.", "cell_ang": [[13.02, 0.0, 0.0], [-6.51, 11.276, 0.0], [0.0, 0.0, 34.0]], "adsorbate": ["Ru 0.47 -3.11 3.27", "C 1.14 -1.39 2.10", "C 0.09 -0.98 2.98", "C -1.18 -0.31 2.57", "C -1.02 1.21 2.48", "C 0.55 -1.21 4.32", "C 1.86 -1.76 4.26", "C 2.23 -1.88 2.89", "H 1.11 -1.35 1.02", "H -1.50 -0.70 1.60", "H -1.98 -0.55 3.28", "H -0.72 1.63 3.44", "H -1.95 1.69 2.16", "H -0.24 1.47 1.75", "H -0.01 -0.99 5.22", "H 2.47 -2.04 5.11", "H 3.17 -2.26 2.51", "C -0.85 -4.52 4.26", "C -1.32 -4.31 2.93", "C -2.69 -3.86 2.53", "C -3.66 -5.04 2.43", "C -0.28 -4.74 2.04", "C 0.82 -5.21 2.82", "C 0.47 -5.08 4.20", "H -1.40 -4.30 5.16", "H -3.06 -3.13 3.25", "H -2.63 -3.35 1.56", "H -3.76 -5.54 3.40", "H -3.30 -5.78 1.71", "H -4.65 -4.71 2.11", "H -0.33 -4.72 0.96", "H 1.75 -5.60 2.43", "H 1.09 -5.35 5.04"], "nearest_atoms_of_the_slab": ["H 0.00 0.00 0.00", "H -2.11 -4.88 0.00", "H 0.78 -6.13 0.00", "H 2.88 -1.25 0.00", "H 0.40 -3.04 0.01", "H -2.37 -1.86 0.01", "H -4.45 -6.62 0.01", "H -0.31 2.90 0.01", "H -4.76 -3.66 0.01", "H -2.70 1.10 0.01", "N 0.73 -6.03 -1.01", "N -2.02 -4.84 -1.01", "N 0.04 -0.08 -1.01", "N 2.79 -1.27 -1.01", "N 0.38 -3.05 -1.00", "N -2.36 -1.87 -1.00", "N -4.42 -6.61 -1.01", "Ti 1.07 -1.47 -2.07", "H 3.11 -4.23 0.02", "N -0.30 2.88 -1.01", "H -1.66 -7.81 0.02", "H 2.44 1.69 0.01", "N -4.76 -3.65 -1.01", "N -2.70 1.10 -1.00", "H -7.15 -5.44 0.01", "H -3.04 4.05 0.01", "H 5.53 -2.46 0.01", "Ti -0.98 -6.22 -2.07"]}}, "as_the_other_functionals_relaxed_it": {"rev-vdW-DF2": {"lattice_longer_by_percent": 0.1, "distance_from_its_H_to_Ti_ang": 3.18}, "vdW-DF2": {"lattice_longer_by_percent": 2.5, "distance_from_its_H_to_Ti_ang": 3.35}}, "orbital_levels_from_the_vacuum_eV": {"about": "An empty level within 1.2 eV of the vacuum is left out.", "r²SCAN+rVV10": {"free_adsorbate": {"highest_filled": -4.68}}}, "runs_below": "They are those on the slab with its adsorbate, and any that ran out of memory. The references' had like inputs, and are left out with their warnings. The first steps were stopped after six on purpose, which the DFT code can call a failure.", "run_times": ["run in the DFT code that needed more memory, 10 runs: 72 to 365 s each on 8 vCPUs (AMD EPYC, Intel Xeon).", "relaxations with a learned potential, and not DFT (223 atoms): 61 s on one shared H100.", "search for poses with the learned potential PET-MAD-S 1.6.0 and D3, 2 runs (223 atoms): 2,746 to 4,400 s each on 16 vCPUs (AMD EPYC).", "r²SCAN+rVV10 first steps from several poses in the DFT code, 4 runs (223 atoms): 1,252 to 2,479 s each on 16 vCPUs (AMD EPYC).", "r²SCAN+rVV10 relaxation, 4 runs (223 atoms): 180 to 794 s each on 16 vCPUs (AMD EPYC, Intel Xeon).", "r²SCAN+rVV10 single point (223 atoms): 1,845 s on 60 vCPUs (Intel Xeon).", "r²SCAN+rVV10 single point, 3 runs (223 atoms): 376 to 516 s each on 32 vCPUs (AMD EPYC, Intel Xeon).", "rev-vdW-DF2 relaxation (223 atoms): 588 s on 16 vCPUs (AMD EPYC).", "rev-vdW-DF2 single point (223 atoms): 154 s on 32 vCPUs (AMD EPYC).", "vdW-DF2 relaxation (223 atoms): 1,005 s on 16 vCPUs (AMD EPYC).", "vdW-DF2 single point (223 atoms): 236 s on 32 vCPUs (AMD EPYC)."]}